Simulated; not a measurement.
{"formula": "HgCdTeS", "space_group": "R3m", "property": "surface energy and work function", "of": {"face": "(1 1 -2 0)", "termination": "HgCdTeS, with HgCdTeS at 2.19 Å beneath it as cut"}, "method": {"name": "r²SCAN+rVV10 on a slab", "program": "dft", "known_error": "In our r²SCAN tests, work functions were 0.2 eV too low on average and up to 0.7 (37 faces of 16 crystals), and five elements' mean surface energies within 21% of measurement; compounds' are untested."}, "notes": ["The surface stress is rough: in our test on one face of a metal, it went from 0.8 to 1.9 N/m with the mesh and the thickness.", "The cut breaks 3.7 Cd–S (2.61 Å) and 3.7 Hg–Te (2.77 Å) bonds per nm², for the two new faces together.", "The slab is bare and stoichiometric. A learned potential (PET-OMat) chose its cut and starting positions, from which r²SCAN+rVV10 relaxed it. A reconstruction may have been missed, and no other thickness was tried.", "The values leave out spin–orbit coupling."], "caution": "Some of these results are doubtful; see the notes after them.", "values": {"surface_energy_J_per_m2": 0.28, "work_function_eV": null, "tensile_surface_stress_averaged_over_directions_N_per_m": 0.5, "outer_atoms_move_out_from_slab_middle_A": {"S": -0.23, "Cd": -0.8, "Hg": -0.31, "Te": 0.53}}, "structure": {"cell": {"a": 4.377, "c": 21.51}, "sites": [["Hg", "3a", 0, 0, 0], ["Cd", "3a", 0, 0, 0.482], ["Te", "3a", 0, 0, 0.6137], ["S", "3a", 0, 0, 0.1185]], "relaxed_in": "r²SCAN+rVV10", "starting_structure": "a calculated one from the Alexandria database", "slab": {"atoms": 28, "thickness_A": 15.3, "surface_cell": {"a": 7.58, "b": 7.6, "gamma": 70.6}}}, "ground_state": {"method": "r²SCAN+rVV10", "program": "dft", "energy_above_hull_meV_per_atom": 85, "magnetic_order": "none"}, "notes_on_the_results": {"notes": ["The crystal has next to no gap, but the slab has one of 0.81 eV, and its Fermi level is taken at the middle of that. So its levels are unreliable, and aren't given as values.", "The atoms of so soft a crystal can stay where the learned potential left them, with forces under the limit, so the outer atoms' moves are unsure.", "The remaining notes are on the crystal's structure and ground state.", "The ground state's bands, in r²SCAN+rVV10, touch or overlap only slightly, and that functional can close a real gap."]}, "run_times": {"this_property": ["The learned potential PET-OMat, first guess at the structure, which DFT may not use (4 atoms): 8 s on 4 vCPUs (AMD EPYC).", "The learned potential PET-OMat, screening and relaxations of candidate slabs, 3 runs (at most 112 atoms): from 29 s (1 face) to 2.7 min (12 faces) on 16 vCPUs (AMD EPYC), summing to 4.4 min.", "r²SCAN+rVV10 relaxation in a fixed cell, 4 runs (cell with vacuum): from 12 s (8 atoms, 81 k-points, 5 steps) to 2.5 min (32 atoms, 25 k-points, 7 steps) on 16 vCPUs (AMD EPYC), summing to 5.2 min.", "r²SCAN+rVV10 single point, 5 runs: from 49 s (8 atoms, 1,064 k-points) to 81 s (28 atoms, 64 k-points, cell with vacuum) on 16 vCPUs (AMD EPYC), summing to 5.5 min.", "r²SCAN+rVV10 single point, 3 runs: from 20 s (8 atoms, 169 k-points, cell with vacuum) to 2.0 min (4 atoms, 1,920 k-points) on 4 vCPUs (AMD EPYC), summing to 3.2 min.", "r²SCAN+rVV10 single point with band energies, 2 runs (cell with vacuum): 1.9 min (28 atoms, 64 k-points, bands at 20 k-points) and 2.0 min (32 atoms, 56 k-points, bands at 16 k-points) on 16 vCPUs (AMD EPYC).", "Together these used 5.3 vCPU-hours.", "These runs were for 4 cuts of its faces together."]}}